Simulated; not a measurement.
{"formula": "SrLaPd2Sb2", "space_group": "P-3m1", "property": "relaxed structure and formation energy", "method": {"name": "r²SCAN+rVV10", "program": "dft"}, "notes": ["A learned potential took the relaxation's first steps, and DFT finished it. No distortion of lower symmetry was looked for, except any that an order of spins or orbitals brings, so the crystal may be unstable against one.", "The values with spin–orbit coupling rest on a further run, with no atom moved. All the others leave it out.", "The hull is built from a list of measured and predicted phases of these elements, in the same method. Most of those were relaxed by a learned potential and then loosely by DFT, which in a few left the potential's cell as it was.", "In our tests the cohesive energies of 22 transition metals missed by 0.4 eV per atom on average, and a compound carries its elements' errors in proportion.", "The states at the Fermi level are averaged over about 0.1 eV.", "Our list of phases has no other structure of this formula, so none was compared."], "values": {"formation_energy_eV_per_atom": -1.147, "energy_above_hull_meV_per_atom": 0, "cohesive_energy_eV_per_atom": 4.59, "band_gap_eV": 0.0, "states_at_fermi_level_per_eV_per_atom": 0.26, "unenhanced_sommerfeld_coefficient_mJ_per_K2_per_mol_of_atoms": 0.61, "density_g_per_cm3": 7.24, "volume_Å3_per_atom": 26.09, "magnetic_order": "none", "formation_energy_with_spin_orbit_eV_per_atom": -1.144, "band_gap_with_spin_orbit_eV": 0.0, "states_at_fermi_level_with_spin_orbit_per_eV_per_atom": 0.26, "dimensions_of_bonding": 3, "is_polar": false, "nearest_neighbours_Å": {"Pd–Sb": 2.63, "La–Pd": 3.36, "Sr–Sb": 3.46}, "neighbours": {"Sr": "6 Sb at 3.46 Å and 6 Pd at 3.47 Å", "La": "6 Pd at 3.36 Å and 6 Sb at 3.37 Å", "Pd": "3 Sb at 2.63 Å, 3 La at 3.36 Å and 3 Sr at 3.47 Å", "Sb": "3 Pd at 2.63 Å, 3 La at 3.37 Å and 3 Sr at 3.46 Å"}, "lowest_mixture_of_other_formulas": [{"formula": "LaPdSb", "space_group": "P6_3/mmc", "share_of_atoms": 0.5, "formation_energy_eV_per_atom": -1.263, "structure_is_from": "the Materials Project"}, {"formula": "SrPdSb", "space_group": "P-6m2", "share_of_atoms": 0.5, "formation_energy_eV_per_atom": -1.0, "structure_is_by_analogy": true}], "energy_above_that_mixture_meV_per_atom": -15}, "structure": {"cell": {"a": 4.56, "c": 8.695}, "sites": [["Sr", "1a", 0, 0, 0], ["La", "1b", 0, 0, 0.5], ["Pd", "2d", "1/3", "2/3", 0.2598], ["Sb", "2d", "1/3", "2/3", 0.7424]], "relaxed_in": "r²SCAN+rVV10", "before_relaxation": {"source": "a guess, made by putting other elements into another crystal's structure, and relaxing or resizing it with learned potentials", "space_group": "P-3m1", "cell": {"a": 4.619, "c": 8.502}, "sites": [["Sr", "1a", 0, 0, 0], ["La", "1b", 0, 0, 0.5], ["Pd", "2d", "1/3", "2/3", 0.2612], ["Sb", "2d", "1/3", "2/3", 0.7352]]}}, "notes_on_the_results": {"notes": ["The formation energy is relative to fcc Sr (ferromagnetic in r²SCAN+rVV10, unlike the real metal; the moments lower that metal by about 8 meV per Sr atom), double hcp La, fcc Pd (ferromagnetic in r²SCAN+rVV10, unlike the real metal; the moments lower that metal by about 10 meV per Pd atom) and rhombohedral Sb.", "The relaxed crystal is itself among the listed phases, one built by analogy with a form of BaLaPd₂Sb₂.", "No lower state came from starting with parallel spins."], "on_the_method": {"known_error": "On compounds with a large volume per atom in our tests, it missed measured formation enthalpies by 0.06 eV per atom and volumes by 1.7% on average. Its competing phases and elements may have used any of our builds. Put on one zero, their energies agreed within 0.13 meV per atom in nine of ten, but about one magnetic run in fifty ended in another state."}}, "run_times": {"relaxation_and_ground_state": ["The learned potential PET-MAD, first guess at the structure, which DFT may not use (6 atoms): 10 s on 4 vCPUs (Intel Xeon).", "r²SCAN+rVV10 single point, 5 runs (6 atoms): from 6 s (243 k-points, light settings) to 16 s (726 k-points) on 4 vCPUs (AMD EPYC), summing to 50 s.", "r²SCAN+rVV10 relaxation (6 atoms, 288 k-points, 6 steps): 12 s on 16 vCPUs (AMD EPYC).", "r²SCAN+rVV10 single point with band energies (6 atoms, 375 k-points, bands at 208 k-points): 10 s on 16 vCPUs (AMD EPYC).", "r²SCAN+rVV10 single point with density of states (6 atoms, 196 k-points, 1,568-point k-mesh for the density of states): 8 s on 16 vCPUs (AMD EPYC).", "r²SCAN+rVV10+SOC single point with density of states (6 atoms, 196 k-points, 1,568-point k-mesh for the density of states): 21 s on 16 vCPUs (AMD EPYC).", "Together these used 18 vCPU-minutes."]}}